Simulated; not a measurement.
{"formula": "CaCuN", "space_group": "P4_2/mmc", "property": "orbital make-up of the electronic states", "method": {"name": "r²SCAN, with Löwdin's projections of the states", "program": "our DFT code", "known_error": "In our tests on 61 crystals, our DFT code and VASP agreed within 0.05 eV on a centre and 1 point on a share nine times in ten, but another choice of orbitals often changes a share by 10 to 60% of itself, and typically moves a centre by 0.1 eV, or by 0.3 for an early metal's d and 0.7 for a metal's p."}, "notes": ["Our DFT code projects the states on free atoms' orbitals, made orthogonal by Löwdin's method, and our own script averages over energy, so counts and shares are approximate.", "A shell's centre is the mean energy of the middle 80% of its filled states, over all its element's atoms, and its marks are the means around their 10% and 90% points. Its count includes its share of the bonds, so a formally empty shell has one too.", "What a shell has below the lowest energy that is counted, as in the 2s bands of N, O and F, is left out, so its count can be short.", "Energies are from the valence-band top, and states are counted down to −12 eV. A shell may have gaps between its marks, so its centre is a mean and needn't be a level. Weight in a distant band can pull a mark far out, and the centre too.", "The shares of the highest filled and the lowest empty state are means over any states that are degenerate with them. Those within 0.3 eV can differ, since a flatter band nearby can outweigh that state.", "The rest of the states lies in shells that aren't named, such as most elements' outer s, or in no orbital, as between the atoms. Most metals' empty p shells aren't projected on, so their neighbours' counts and shares take in part of that weight.", "The empty d shell of Ca is projected on for the shares, and not for the counts.", "The d shell of Ca is wide enough to take in part of the neighbours' states, so its weight in the filled states can be too high."], "caution": "The crystal's structure or ground state is in some doubt; see the notes after the results.", "structure": {"cell": {"a": 3.667, "c": 6.755}, "sites": [["Ca", "2e", 0, 0, 0.25], ["Cu", "2b", 0.5, 0.5, 0], ["N", "2c", 0, 0.5, 0]], "relaxed_in": "r²SCAN", "starting_structure": "a calculated one from the Alexandria database"}, "values": {"filled_shells": {"Cu 3d": {"electrons_per_atom": 9.5, "centre_eV": -2.99, "lower_mark_eV": -4.4, "upper_mark_eV": -1.4}, "N 2p": {"electrons_per_atom": 4.8, "centre_eV": -3.01, "lower_mark_eV": -5.4, "upper_mark_eV": -0.5}}, "shares_within_0.3_eV_of_the_valence_band_top_percent": {"N 2p": 51, "Cu 3d": 37, "Ca 3d": 8, "the rest": 4}, "shares_within_0.3_eV_of_the_conduction_band_bottom_percent": {"Ca 3d": 57, "N 2p": 5, "Cu 3d": 2, "the rest": 35}, "shares_of_the_highest_filled_state_percent": {"N 2p": 53, "Cu 3d": 36, "Ca 3d": 10, "the rest": 1}, "shares_of_the_lowest_empty_state_percent": {"Ca 3d": 84, "the rest": 16}}, "ground_state": {"method": "r²SCAN", "program": "our DFT code", "energy_above_hull_meV_per_atom": 0, "magnetic_order": "none"}, "notes_on_the_results": {"notes": ["The remaining notes are on the crystal's structure and ground state.", "In r²SCAN, a gap as narrow as this crystal's is often half the real one, or less."]}, "run_times": {"this_property": ["Our DFT code, r²SCAN single point with density of states, 2 runs (6 atoms, 320 k-points, 1,800-point k-mesh for the density of states): 18 s each on 4 vCPUs (AMD EPYC).", "Of these, the runs added for the analysis of the shells (methods run: r²SCAN) used 72 vCPU-seconds.", "Of these, the runs added for the analysis of the band edges (methods run: r²SCAN) used 72 vCPU-seconds.", "A calculation may also rest on runs that weren't added for it."]}}